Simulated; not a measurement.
{"formula": "MgSnF4", "space_group": "P-1", "property": "effective masses", "method": {"name": "r²SCAN without spin–orbit coupling or phonons, as the bare bands' conductivity masses, averaged over each edge's carriers at 300 K", "program": "The DFT code and BoltzTraP2 26.3.1", "known_error": "In our tests against HSE06 with spin–orbit coupling, r²SCAN's mean masses were 8% off for the electrons of 12 semiconductors and 13% off for the holes of nine, which were mostly too light."}, "notes": ["A carrier's mass is the harmonic mean over directions.", "The distance to the next band is the least at one k-point, among the states within 0.1 eV of the edge.", "Spin–orbit coupling on its heavy atoms can change the masses markedly.", "Coordinates of k are in the reciprocal axes of the conventional cell.", "The remaining notes are on the crystal's structure and ground state.", "The gap of a halide in r²SCAN is typically 25 to 35% too narrow, by our tests."], "caution": "The crystal's structure or ground state is in some doubt; see the notes after the results.", "structure": {"cell": {"a": 4.967, "b": 5.423, "c": 6.6, "alpha": 73.39, "beta": 71.06, "gamma": 89.87}, "sites": [["Mg", "1a", 0, 0, 0], ["Mg", "1e", 0.5, 0.5, 0], ["Sn", "2i", 0.231, 0.7337, 0.5722], ["F", "2i", 0.0183, 0.9669, 0.3066], ["F", "2i", 0.1864, 0.4475, 0.298], ["F", "2i", 0.2425, 0.3382, 0.8856], ["F", "2i", 0.3367, 0.8193, 0.8846]], "relaxed_in": "r²SCAN", "starting_structure": "a calculated one from the Alexandria database"}, "values": {"electron_mass_mₑ": 1.2, "electron_masses_by_direction_mₑ": {"at 14° from [110]": 0.59, "at 19° from [1−10]": 1.7, "at 3° from the normal to the ab plane": 8.9}, "electron_density_of_states_mass_mₑ": 3.3, "effective_density_of_conduction_states_at_300_K_per_cm3": 1.5e+20, "conduction_bottom_at": "near k = (−0.4, 0.3, 0.31)", "distance_to_the_next_conduction_band_eV": 0.12, "hole_mass_mₑ": 1.7, "hole_masses_by_direction_mₑ": {"at 9° from b": 0.8, "at 9° from a": 2.5, "at 8° from the normal to the ab plane": 11}, "hole_density_of_states_mass_mₑ": 2.8, "effective_density_of_valence_states_at_300_K_per_cm3": 1.2e+20, "valence_top_at": "Γ", "distance_to_the_next_valence_band_eV": 1.24}, "ground_state": {"method": "r²SCAN", "program": "dft", "energy_above_hull_meV_per_atom": 25, "magnetic_order": "none"}, "notes_on_the_results": {"notes": ["The remaining notes are on the crystal's structure and ground state.", "Learned potentials relaxed some other structures of this formula and put them higher, and DFT didn't calculate them, so one may still be lower."]}, "run_times": {"this_property": ["r²SCAN single point with band energies, 5 runs (12 atoms, 60 k-points): from 7 s (bands at 170 k-points) to 12 s (bands at 266 k-points) on 16 vCPUs (AMD EPYC), summing to 48 s.", "r²SCAN single point with band energies (12 atoms, 60 k-points, bands at 1 k-point): 11 s on 4 vCPUs (AMD EPYC).", "BoltzTraP2, band interpolation and Boltzmann transport (12 atoms, 3 bands, 689 irreducible k-points): 10 s on 4 vCPUs (AMD EPYC).", "Together these used 14 vCPU-minutes."]}}